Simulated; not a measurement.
{"formula": "SrYCoO4", "space_group": "Aem2", "property": "spin–orbit splittings at the band edges", "method": {"name": "r²SCAN with spin–orbit coupling", "program": "dft", "known_error": "In our tests on 11 semiconductors with no atom heavier than tellurium, r²SCAN's split-off energies were typically 5% under the measured ones (in Carrier and Wei, arXiv:cond-mat/0403409), while its gaps are usually too narrow, and its spin splittings have had only one test against measurement (Sakano et al., arXiv:1205.3005)."}, "notes": ["The bands, and so the gap, were made self-consistent with spin–orbit coupling, with no atom moved.", "Coordinates of k are in the reciprocal axes of the conventional cell.", "The remaining notes are on the crystal's structure and ground state.", "In a compound of low-spin Fe, Co or Ni without moments, the gap in r²SCAN+U can be too wide as well as too narrow."], "caution": "Some of these results are doubtful; see the notes after them.", "structure": {"cell": {"a": 5.315, "b": 5.274, "c": 11.897}, "sites": [["Sr", "4c", 0.2473, 0.25, 0], ["Y", "4c", 0.2665, 0.25, 0.2801], ["Co", "4c", 0.2489, 0.25, 0.6403], ["O", "4a", 0, 0, 0.1642], ["O", "4b", 0.5, 0, 0.1464], ["O", "4c", 0.2358, 0.25, 0.4698], ["O", "4c", 0.2841, 0.25, 0.8019]], "relaxed_in": "r²SCAN+U (U = 2.3 eV on Co)", "starting_structure": "a calculated one from the Materials Project"}, "values": {"r²SCAN_gap_without_the_coupling_eV": 0.64, "r²SCAN_gap_with_the_coupling_eV": 0.62, "valence_top_at": "near k = (0.04, 0, 0.5)", "conduction_bottom_at": "Γ", "valence_spin_splitting_meV": 7, "conduction_spin_splitting_meV": 0, "conduction_spin_splitting_coefficient_α_eV_Å": 0.05}, "ground_state": {"method": "r²SCAN+U", "program": "dft", "energy_above_hull_meV_per_atom": 52, "magnetic_order": "none"}, "notes_on_the_results": {"notes": ["r²SCAN's gap with the coupling, 0.62 eV, is well under HSE06's with spin–orbit coupling, 3.00, which can make the spin splittings many times too large.", "Without the coupling, neither edge is a threefold level that lies clear of the other bands, so no split-off energy is given.", "Spins at the valence edge: the band's two branches lie 7.4 meV apart. The edge is a valley away from the k-points at which time reversal makes them meet, so it has no linear coefficient. Of such points the band comes nearest to the edge at Γ, 17 meV lower, near which its branches part by 2αk, with α of 0.07 eV Å along [1 0 0], 0.06 along [0 1 0], and next to nothing at right angles to both.", "Spins at the conduction edge: the band's two branches lie within 1 meV of each other. Near Γ they part by 2αk, with a linear coefficient α of 0.05 eV Å across [0 0 1] and next to nothing along it. The spins circle round the point at right angles to k, in Rashba's pattern. Their component along any one axis makes up at most 52% of their squared length, with each direction of k weighted by its splitting squared. Rashba's pattern makes up 100% of the spins' squared length, with the same weights.", "The remaining notes are on the crystal's structure and ground state.", "The crystal's relaxation began in space group Cm with 14 atoms in the primitive cell, and ended within 0.03 Å of the higher symmetry of space group Aem2.", "In its magnetic order, a distortion shifts atoms by up to 0.07 Å, which is averaged out in the structure that is given."]}, "run_times": {"this_property": ["r²SCAN single point, 2 runs (14 atoms): 18 s (60 k-points) and 45 s (240 k-points) on 4 vCPUs (Intel Xeon).", "r²SCAN single point with band energies (14 atoms, 144 k-points, bands at 234 k-points): 33 s on 16 vCPUs (Intel Xeon).", "r²SCAN single point with band energies (14 atoms, 144 k-points, bands at 20 k-points): 40 s on 4 vCPUs (Intel Xeon).", "r²SCAN+SOC single point with band energies (14 atoms, 90 k-points, with a search for the band edges over many further k-points): 89 s on 16 vCPUs (Intel Xeon).", "Together these used 39 vCPU-minutes."]}}